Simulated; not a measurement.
{"material": "amorphous Al₇₅P₂₅ oxide", "nominal_atomic_percent": {"Al": 27.27, "O": 63.64, "P": 9.09}, "how_its_cells_were_made": "The learned potential PET-MAD-S 1.6 cooled 6 melts of about 99 atoms (starting temperature 3500 to 4200 K) at 77 to 93 K/ps, with its pressure corrected to DFT's, to 45% of their starting temperature, and then to 300 K in a few ps. VASP, in r²SCAN+rVV10 without spin, then relaxed each glass's atoms and volume at 0 K. Springs kept the hot anions from pairing. So fast a quench leaves more disorder than a real glass has, and the composition may really crystallise or unmix.", "cell": "Number 4 of 6. One cell's values scatter about the glass's.", "atoms_in_the_cell": {"Al": 27, "O": 63, "P": 9}, "structure": {"method": "A learned potential's quench, last relaxed in r²SCAN+rVV10 by our DFT code.", "cubic_cell_side_angstrom": 10.447, "positions_angstrom": {"Al": [[9.14, 0.48, 8.5], [1.63, 7.91, 1.46], [0.26, 9.12, 10.0], [1.25, 2.43, 1.66], [3.1, 1.47, 9.6], [7.02, 4.12, 5.89], [9.26, 5.14, 7.36], [0.75, 2.82, 9.56], [3.47, 4.53, 2.22], [2.91, 1.95, 4.05], [3.27, 8.43, 9.04], [2.57, 5.62, 9.73], [6.24, 9.12, 1.83], [9.28, 7.79, 7.45], [8.2, 3.33, 9.01], [5.13, 4.07, 10.07], [0.2, 3.42, 4.97], [6.04, 1.74, 0.57], [8.97, 9.94, 5.64], [0.06, 5.22, 0.22], [5.12, 8.02, 6.12], [9.31, 7.57, 2.14], [3.93, 10.36, 7.31], [1.83, 3.36, 6.92], [8.4, 10.31, 1.1], [8.48, 6.68, 9.65], [1.58, 7.05, 6.88]], "O": [[6.24, 9.2, 7.02], [1.24, 4.53, 9.28], [1.68, 1.63, 0.18], [0.68, 1.31, 2.86], [5.02, 9.88, 2.79], [0.45, 4.89, 4.06], [9.59, 2.2, 8.96], [1.82, 2.68, 5.23], [6.79, 3.06, 10.03], [7.45, 0.46, 5.66], [9.3, 10.27, 10.11], [2.01, 8.76, 10.29], [8.09, 6.54, 7.89], [0.68, 10.4, 8.47], [2.96, 4.68, 6.61], [8.35, 6.76, 3.42], [2.62, 5.72, 3.11], [4.52, 7.39, 9.79], [4.5, 2.29, 10.3], [6.43, 7.41, 4.95], [9.44, 10.28, 3.96], [9.86, 7.81, 9.18], [5.38, 4.01, 6.48], [7.98, 3.77, 7.31], [5.23, 0.97, 6.82], [3.8, 8.63, 7.29], [6.12, 5.54, 0.01], [3.66, 4.75, 0.51], [10.41, 6.44, 7.0], [8.06, 5.56, 5.53], [3.68, 10.37, 9.05], [9.44, 2.39, 4.26], [2.17, 2.39, 8.33], [8.93, 9.52, 7.4], [2.41, 0.4, 6.6], [4.31, 4.73, 8.61], [6.64, 0.1, 0.71], [2.64, 2.98, 2.57], [9.2, 6.32, 0.86], [10.43, 0.57, 6.18], [9.15, 4.85, 9.32], [1.87, 6.72, 5.17], [4.61, 2.31, 4.29], [5.05, 4.38, 2.95], [6.07, 2.25, 2.24], [8.78, 1.27, 2.08], [2.9, 8.54, 2.55], [6.87, 3.35, 4.34], [5.58, 7.52, 1.54], [4.12, 8.7, 4.77], [0.02, 8.73, 1.33], [4.79, 6.38, 6.73], [0.12, 3.87, 6.67], [0.19, 3.55, 0.87], [7.05, 7.75, 10.02], [1.51, 6.29, 0.62], [0.6, 7.13, 3.02], [2.92, 0.22, 3.81], [2.41, 6.87, 8.43], [1.01, 8.75, 6.66], [8.79, 8.02, 5.53], [7.35, 0.87, 8.14], [7.98, 8.88, 2.03]], "P": [[1.05, 10.25, 6.96], [3.73, 9.41, 3.49], [4.38, 4.98, 7.08], [5.65, 3.06, 3.46], [7.87, 6.95, 4.82], [5.8, 7.03, 0.1], [6.6, 0.25, 6.92], [9.66, 1.19, 3.32], [1.37, 6.11, 3.89]]}}, "density": {"method": "The volume that VASP's r²SCAN+rVV10 gave after the learned potential's quench.", "known_error": "It was 4% from the measured density (root mean square) in 45 oxide glasses and dense films.", "g_per_cm3": 2.93}, "thermal_conductivity": {"method": "Calculated by the harmonic theory of Allen and Feldman, in r²SCAN+rVV10 without spin, by our plane-wave PAW DFT code. That relaxed the cell's atoms again at its volume, to 0.003 eV/Å, and found its force constants by perturbation theory, at 500 eV and Γ. They were interpolated to 4×4×4 wavevectors, with the long-ranged forces of the Born charges. A mode's diffusivity sums its couplings to the others by the heat flux, and we gave that sum's delta function a Gaussian's standard deviation of 1.6 meV, which is four spacings of the lower half of the modes. The modes have Bose–Einstein statistics, and the structure is frozen at every temperature. Anharmonicity, the long free paths of sound waves, any electrons' heat and a film's interfaces are left out.", "known_error": "It usually reads low, and it failed its check on films. For about 55 bulk oxide glasses at room temperature, it gave a median 0.8 of the measured value, and 0.65 to 1.1 for eight in ten. About a quarter of those were measured as diffusivities, which we multiplied by our own heat capacities. For 19 oxide and nitride films the median was 0.8 too, but that range was 0.5 to 1.6, and it predicted the changes between one laboratory's films no better than assuming none. In–Zn and In–Ga–Zn oxides read 0.45 to 0.75, and no oxide of Hf or Zr could be checked. Other temperatures are nearly unchecked, and the cold values can be much lower still, as Si₃N₄'s was at 100 K.", "at_300_k_w_per_m_k": 1.1, "along_x_y_and_z_at_300_k_w_per_m_k": [1.21, 0.992, 1.11], "by_temperature_w_per_m_k": {"100 K": 0.466, "150 K": 0.698, "200 K": 0.875, "250 K": 1.01, "300 K": 1.1, "400 K": 1.23, "500 K": 1.31, "600 K": 1.36}}, "dielectric_response": {"method": "Perturbation theory in r²SCAN+rVV10 by our DFT code, on a shifted 2×2×2 mesh, with the ions' part from the harmonic modes at Γ. One soft mode can dominate that part in a cell.", "known_error": "These weren't themselves checked against measurements. In 356 oxide cells both constants were a median 2% above those of a method in VASP, whose static constant erred by about 25% against measured oxides. That one was 1.6 to 1.8 times too high for five of nine films with much La or Zr, and only 0.4 to 0.6 of the four highest measured constants, those of Nb₂O₅, SrTa₂O₆, LaLuO₃ and a bismuth borate.", "electronic_dielectric_constant": 2.58, "static_dielectric_constant": 6.61, "mean_born_charges_e": {"Al": 2.8, "O": -1.71, "P": 3.55}}, "run_times": ["r²SCAN+rVV10 relaxation, perturbation theory with a field and Allen–Feldman sums in our DFT code (99 atoms): 343 s on 16 vCPUs (AMD EPYC)."]}